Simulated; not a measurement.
{"formula": "OsC4O4Cl2", "space_group": "P4_2/mnm", "property": "band gap", "method": {"name": "HSE06, without phonons or spin–orbit coupling, but for the values that name the coupling", "program": "dft", "known_error": ""}, "notes": ["If this gap lies between the filled and the empty d levels of Os, excitations within that shell can absorb light far below it.", "HSE06's band edges were sought on its k-mesh, at points where the ground state's bands lie at or near their edges, and where its own levels pointed to a narrower gap. So a place that symmetry doesn't fix is usually taken from those bands, and is only rough.", "The change that spin–orbit coupling makes to the gap is from HSE06 made self-consistent with it.", "Coordinates of k are in the reciprocal axes of the conventional cell.", "The remaining notes are on the crystal's structure and ground state.", "A real form can lie above another if it is made at high pressure or temperature. DFT can also misrank two forms, as r²SCAN puts rutile above anatase, and hcp Co above bcc.", "Another structure of this formula may hold other molecules, as an isomer does, and then isn't a form of the same compound."], "structure": {"cell": {"a": 5.745, "c": 11.408}, "sites": [["Os", "2a", 0, 0, 0], ["C", "8j", 0.3307, 0.3307, 0.3769], ["O", "8j", 0.2385, 0.2385, 0.3024], ["Cl", "4f", 0.2979, 0.2979, 0]], "relaxed_in": "r²SCAN+rVV10", "starting_structure": "a measured one from the Crystallography Open Database"}, "values": {"band_gap_eV": 3.69, "gap_type": "indirect", "valence_top_at": "Z", "conduction_bottom_at": "near k = (0.32, 0.32, 0.5)", "least_direct_gap_eV": 3.78, "least_direct_gap_at": "near k = (0.25, 0.25, 0.5)", "band_gap_with_spin_orbit_eV": 3.58, "least_direct_gap_with_spin_orbit_eV": 3.65}, "ground_state": {"method": "r²SCAN+rVV10", "program": "dft", "energy_above_hull_meV_per_atom": 148, "band_gap_eV": 2.71, "band_gap_with_spin_orbit_eV": 2.63, "magnetic_order": "none"}, "notes_on_the_results": {"notes": ["The remaining notes are on the crystal's structure and ground state.", "Another structure of this formula, a measured one (COD 1528576) in space group C2/c, lies 50 meV per atom below the crystal."]}, "run_times": {"this_property": ["HSE06 single point with band energies, 2 runs (22 atoms, bands at 2 k-points): 13 s (8 k-points) and 45 s (32 k-points) on 16 vCPUs (Intel Xeon).", "HSE06+SOC single point with band energies (22 atoms, 8 k-points, bands at 2 k-points): 2.9 min on 16 vCPUs (Intel Xeon).", "Together these used 62 vCPU-minutes."]}}